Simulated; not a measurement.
{"formula": "ZrMn11B", "space_group": "P1", "property": "magnetic ground state among collinear orders", "method": {"name": "r²SCAN", "program": "dft", "known_error": "On metals of V to Ni other than oxides and halides in our tests, it told rightly whether a magnet has a net moment or is an antiferromagnet in 82 of 96, made strong magnets' net moments 14% too large on average, and gave moments to 13 of 22 that have no magnetic order. Its competing phases and elements may have used any of our builds. Put on one zero, their energies agreed within 0.13 meV per atom in nine of ten, but about one magnetic run in fifty ended in another state."}, "notes": ["The moments are spins alone, and a site's is that within a sphere whose radius is about 0.4 of its atom's shortest bond.", "A label such as Mn3 counts that element's sites, in the structure's order.", "Plain r²SCAN's moments in the antiferromagnetic metals that we tested were about right where the measured ones are large, but 1 to 2 μB too high where those are about 2 μB or less. Plain r²SCAN also gives moments, small or large, to many metals that have no magnetic order.", "r²SCAN's large moments on Mn made several metals' volumes over 5% too large in our tests."], "caution": "Some of these results are doubtful; see the notes after them.", "values": {"magnetic_order": "antiferromagnetic", "kind_of_order_is_decided_in_this_method": true, "net_moment_μB_per_formula_unit": 0.0, "site_moments_μB": {"Zr": [0.13, -0.13], "Mn3": [3.08, -3.08], "Mn6": [3.11, -3.11], "Mn2": [3.05, -3.05], "Mn8": [3.08, -3.08], "Mn7": [3.24, -3.24], "Mn10": [3.39, -3.39], "Mn4": [3.29, -3.29], "Mn9": [3.39, -3.39], "Mn5": [3.54, -3.54], "Mn11": [3.55, -3.55], "Mn1": [3.56, -3.56]}, "list_of_orders": [{"order": "the ground state's order (spins opposed in half of the Mn–Mn pairs at 2.45 Å, 73% at 2.57 Å and all at 2.63 Å)", "energy_meV_per_magnetic_atom": -37}, {"order": "spins opposed in none of the Mn–Mn pairs at 2.45 Å, 54% at 2.57 Å and all at 2.63 Å", "energy_meV_per_magnetic_atom": -13.4}, {"order": "spins opposed in none of the Mn–Mn pairs at 2.45 Å, 77% at 2.57 Å and all at 2.63 Å", "energy_meV_per_magnetic_atom": -11.4}, {"order": "spins opposed in all of the Mn–Mn pairs at 2.45 Å, 46% at 2.57 Å and all at 2.63 Å", "energy_meV_per_magnetic_atom": -10.3}, {"order": "spins opposed in none of the Mn–Mn pairs at 2.45 Å, 92% at 2.57 Å and none at 2.63 Å", "energy_meV_per_magnetic_atom": 0}]}, "structure": {"cell": {"a": 4.857, "b": 6.411, "c": 6.605, "alpha": 84.44, "beta": 68.72, "gamma": 71.42}, "sites": [["Zr", "1a", 0, 0, 0], ["Mn", "1a", 0.0211, 0.3697, 0.6631], ["Mn", "1a", 0.0213, 0.9973, 0.5163], ["Mn", "1a", 0.03, 0.4978, 0.0215], ["Mn", "1a", 0.3281, 0.2029, 0.2101], ["Mn", "1a", 0.3548, 0.6352, 0.6476], ["Mn", "1a", 0.4976, 0.0004, 0.5248], ["Mn", "1a", 0.5051, 0.7609, 0.2151], ["Mn", "1a", 0.5471, 0.2334, 0.7895], ["Mn", "1a", 0.6721, 0.3408, 0.3541], ["Mn", "1a", 0.6962, 0.7722, 0.8089], ["Mn", "1a", 0.9998, 0.6517, 0.3681], ["B", "1a", 0.5667, 0.4569, 0.0276]], "relaxed_in": "r²SCAN", "starting_structure": "a calculated one from the Alexandria database"}, "ground_state": {"method": "r²SCAN", "program": "dft", "energy_above_hull_meV_per_atom": 152}, "notes_on_the_results": {"notes": ["By their coarse meshes of k-points, the list's energies can be several meV off.", "The crystal's relaxation began in space group C2/m with 13 atoms in the primitive cell, and didn't keep that symmetry.", "Spins are opposed in all of the Mn2–Mn6 pairs at 2.34 Å and in all of the Mn2–Mn8 pairs at 2.48 Å.", "This is the lowest state found from 89 collinear starts. The list's distances and energies, per Mn, are from rougher runs with fewer k-points, on the structure relaxed from parallel spins. With the two compared states relaxed and with the full k-points, this state lies 77 meV per Mn below the state that parallel spins led to. Some spins of a parallel start turned over by themselves, so there is no relaxed parallel state to compare with. The list leaves out further states, from −7.3 up.", "By our own fit to the orders' energies, the couplings compete. So a non-collinear order, which this search leaves out, is likely to be lower.", "This order ends lower than in the list, after a relaxation that strains the crystal by up to 2.1% and shifts atoms by up to 0.32 Å."]}}